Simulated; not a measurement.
{"film": "TiAl", "face": "γ-TiAl(110)", "precursor": "TiBr4", "co_reactants": ["AlCl3", "H2"], "about": "A calculated cycle of thermal atomic layer deposition (ALD), in growth on one face of the film itself, so it says nothing of nucleation on another material. Its values are calculated, and use a measurement only where they say so. The precursor and the process may never have been tried, and volatility wasn't calculated. * marks an adsorbed species, (g) a gas and (s) a solid. Formulas show which atoms are joined, and no multiple bonds.", "caveat": "In rev-vdW-DF2's tests of this slab with Cl, CO and an adatom, a finer k-mesh than the energies' moved an energy of adsorption by up to 0.02 eV (1.3%), a wider cell (where the site was the same) by 0.02 eV (1.4%), and more held layers by 0.09 eV (6.0%), where the percentages are of those energies' mean size. The film is taken to be this form of the crystal, though it may grow in another, or be amorphous. The clean slab has no moment in rev-vdW-DF2, but r²SCAN+rVV10 has a magnetic state that is 5 meV an atom lower, which isn't used.", "series": ["Thermal ALD on γ-TiAl(110) with AlCl3 and then H2, in which the metal's precursor changes", "Thermal ALD on γ-TiAl(110) from TiBr4, in which the co-reactant changes", "Thermal ALD from TiBr4 and AlCl3 and then H2, in which the film or its face changes"], "conditions": "TiBr4 at 10 Pa for 2 s, then AlCl3 at 100 Pa for 10 s, then H2 at 100 Pa for 10 s, each followed by 5 s in vacuum. Single AlCl3 units are in equilibrium with larger molecules, which are taken to land as such units with no barrier.", "method": {"slab": "The slab was cut from the crystal at rev-vdW-DF2's lattice (a = 2.808, c = 4.064 Å), and is 8.4 Å thick, with its lowest 57% of atoms held and Al outermost. Its indices are those of the usual four-atom cell, whose a is √2 times that one. In rev-vdW-DF2 it had the lowest surface energy, by only 1 to 3%, of 8 endings of 5 low-index faces that aren't polar, each in its smallest cell, at chemical potentials midway between those of the film's equilibria with its two neighbouring solids.", "dft": "Plane-wave PAW DFT in our DFT code. Each adsorbed fragment and each step was calculated alone on a slab about 11 to 14 Å wide. Learned potentials proposed poses and paths, and rev-vdW-DF2 gave the structures and the adsorbates' harmonic vibrations. r²SCAN+rVV10, optB88-vdW and RPBE are single points on those. optB88-vdW is close kin to rev-vdW-DF2, so their agreement shows little. RPBE has no dispersion, and can leave a molecule unbound on those structures, which acts as a false barrier to its landing, so its kinetics means little for bulky precursors. r²SCAN+rVV10 would make this slab a magnet, so for states with a moment it ran without spin, and rev-vdW-DF2's change with spin was added. ", "network": "The steps were listed by rule: the loss of each ligand, the scissions of small fragments, chosen transfers of H and of ligands, and the ways to volatile products. A step outside that list may be faster. A metal complex or silane that any of our cycles doses is taken only in the pose in which it lands, even where a step makes it on the face. Some have a form that is lower by 0.2 to about 2 eV, so such a step can be far too slow. The co-reactant by itself runs on all this cycle's steps, which depend on the precursor's ligands, so its own deposit, and whether growth counts as self-limited, can differ greatly between cycles on one face.", "rates": "Harmonic transition-state theory, on the adsorbates' own modes less a saddle's lowest, with those under 50 cm⁻¹ raised to that, and ideal gases with their full entropy. There's no tunnelling, and equivalent paths count once. Diffusion and a molecule's landing in its adsorbed state are assumed to have no barrier. An atom joins or leaves a solid, with no barrier, as a bare adatom. On a flat face a lone one usually lies well above the solid, so the last ligand may leave more easily at a real step or island. A metal atom can also do so with one of the face's O, as at a kink, and in a further run with one halogen. Either can give etching, which may or may not be real. Where DFT's layers of a compound film's own elements, or of Al or Zn, gather into islands, atoms also pass straight between those and the solids, which can speed etching as well as growth, though a step's values are a lone adatom's. Other atoms first have to leave theirs.", "simulation": "Our own mean-field rate equations, with 15 sites a nm² and nothing fitted to measurements, ran from the clean face for up to 100 cycles. Residues can go on building up for thousands, so even a growth that isn't marked as still changing may later fall, or stop. By-products never return, one with a metal, Si or B but no C or H leaves no faster than its vapour pressure in that functional allows (where it isn't also a reactant, and the calculated solids and 100 Pa of O2 can make it up; RPBE's is often many powers of ten above the others', and can give false etching), and the face keeps its structure. In a cycle, residues stay on top and block the face, and a solid that their chemical potentials favour is only noted. The precursor was also run by itself, on the steps that all its cycles on this face share, and once more with its metal's carbides, nitrides, oxides and phosphides free to grow and one atomic layer of the film within reach. Any carbon of its own can also become graphite, with no barrier, in a third such run, and in no other. In those three its own O, and its N except on a nitride, are crowded as its other fragments are. No other solid has a surface of its own, so the model can miss the growth of an oxide that ends a real window. The cycles ended sooner only where they repeated exactly, or were very slow to integrate. Any others are marked as still changing if their deposit varied by over 5% plus 0.005 atoms a nm² in the last 30, unless they swing. A swing's mean can depend on the time steps. The metal and each calculated compound of the film's two elements can grow, with no barrier to nucleation or to mixing, though a bare metal atom reaches a compound only through its pure solid, and one atomic layer of the earlier film can react in each cycle, or in the whole of a reactant's run by itself. Many windows rest on that depth. Bare foreign adatoms that are under 1e-20 a site name no solid, unless the face also holds islands of them, or bare carbon chains.", "crowding": "A fragment's binding weakens as in DFT's layers of it, or of one with the same two or more atoms other than H, and steeply beyond the densest, which a small cell can make too sharp for a large ligand. Any other, and NH3, is raised by the layer's spreading pressure times its van der Waals footprint, and if it's volatile by at most its binding. Any attraction in DFT's layers is left out, unless single atoms gather into islands. A gas with a calculated vapour pressure counts as volatile above 1e-4 Pa, a sharp switch that can itself start or stop the growth. Only this cycle's own layers lend their curves, so another cycle on this face may crowd the same fragment differently. A molecule that may lie on top of the layer takes almost no room, so one that evaporates slowly can pile up past a layer. A metal complex's saddle is raised as its reactants are, and any other by the mean of its two sides. There are no hydrogen bonds between unlike species, so NH3 and H2O are hindered too much. In 5678 of our rev-vdW-DF2 calculations of a fragment or a saddle in a layer of another, made after this rule was chosen, the mean rise was 0.52 eV, and 0.80 eV by this rule, whose mean error was 0.50 eV (77% of the rises' mean size). 40% of those layers were of O, CO, Cl or F, and 75% on pure metals. A full layer can jam, since a step's products need their whole size in it, which can give a false lack of growth. Growth can be very sensitive to those sizes: making one residue 7% smaller cut one cycle's a hundredfold, and giving fragments that differ only in H their own sizes, in place of one, moved some onsets by over 200 K, in several functionals alike. The model also assumes that H crowds only H, that bare metal atoms crowd only each other, that a co-reactant's own O, N, halogen, Si, B, Al or Zn species crowd only each other (but for O beside a halide or oxide precursor), and that all the rest crowd each other. In DFT's layers those groups do crowd each other. The assumption stands in for a real layer's defects and for reactions on top of it, so the groups' amounts can add up to more than a real face holds. One further run has a single group."}, "checks_against_measurements": ["This model missed our pass mark against published processes (70% of each outcome right, and temperatures within 50 K, better than guessing their median and 75% in order). So did an earlier version, whose cases guided its changes. It ran at its own doses, on flat faces, and is fitted to no case, but wasn't built blind to any. Growth counted, self-limited or not, at any temperature that the paper tried, unless one foreign solid stayed favoured. The figures are rev-vdW-DF2's. Its new cases are too few for a pass. Of 6 processes that grew the metal, it grew it in 3, but all of those are just old cases with one more dose. In 6 that grew an oxide or a nitride, it grew no metal, but nothing else either. For 7 precursors, its temperatures of decomposition were a mean 219 K from the published ones (42% of the absolute temperature; +162 K with its sign), or 120 K (23%; +40 K) if their carbon can become graphite, against 85 K for guessing their median. Many of the published ones are only upper bounds, and one is disputed. On the old cases, which are no test of the changes, it grew the metal in 19 of the 24 that did (RPBE in 4, and rev-vdW-DF2 in 2 if every adsorbate crowds every other), and wrongly in 3 of the 11 that didn't. It was off by 78 K (16%; +58 K) in 18 lowest reported temperatures of growth, against 47 K for guessing, and by 267 K (50%; +255 K) in 8 of decomposition, or 126 K (24%; +37 K) with graphite, against 86 K. Temperatures outside 50 to 650 °C count as those ends, and without graphite 9 of the 15 precursors didn't decompose below 650 °C. Most of the processes that grew the metal burn the ligands of Ru, Rh or Ir, and none confirms the model's growth from a chloride, or of a silicide or an aluminide.", "Against the tabulated enthalpies of 26 whole reactions of 12 precursors (halides, carbonyls and RuO₄), for each molecule of precursor, the mean absolute error was 1.57 eV (47% of the mean size) in rev-vdW-DF2, 1.59 (47%) in r²SCAN+rVV10, 1.94 (57%) in optB88-vdW and 1.76 (52%) in RPBE. Every one was too far uphill in every method, so the methods' spread doesn't show this error. VASP repeated three of them in all but RPBE, and was a further 0.05 to 0.36 eV uphill (2% to 13% of the error). In rev-vdW-DF2, 93 differences between them of over 0.3 eV (5.1 on average) were 15% off, and 95% had the right sign. So rev-vdW-DF2 missed our pass mark (0.5 eV and 15%). For 3 that burn two precursors' ligands, the mean absolute error was 5.53 eV (8.9% of the mean size) in rev-vdW-DF2, 4.46 (7.1%) in r²SCAN+rVV10, 5.67 (9.1%) in optB88-vdW and 4.88 (7.8%) in RPBE. So rev-vdW-DF2 missed our pass mark (the same).", "Against 15 barriers of small molecules on Ru, Rh, Ir and NiAl, derived from measurements (three are those of functionals that match molecular beams, one of them RPBE), the mean absolute error was 0.41 eV (46% of the mean size) in rev-vdW-DF2, 0.50 (55%) in r²SCAN+rVV10, 0.35 (39%) in optB88-vdW and 0.16 (18%) in RPBE. On average rev-vdW-DF2 put the 7 from the gas 0.56 eV (77%) too low, the 5 splittings on the surface 0.29 eV (31%) too low and the 3 recombinations 0.28 eV (22%) too high. In rev-vdW-DF2, 29 differences between them of over 0.2 eV (0.87 on average) were 58% off, and 86% had the right sign. So rev-vdW-DF2 missed our pass mark (0.2 eV and 25%, with differences under 50% off and 85% right in sign). RPBE met it. Trends between faces are barely tested. No measured case had a halogen, a precursor or a large ligand, or was on Mo or a silicide.", "Against 9 binding energies of H, O and small molecules on Ru, Rh and Ir, derived from measurements, the mean absolute error was 0.33 eV (29% of the mean size) in rev-vdW-DF2, 0.49 (43%) in r²SCAN+rVV10, 0.33 (29%) in optB88-vdW and 0.29 (25%) in RPBE. In rev-vdW-DF2, all of them were too strong. RPBE's error is mostly that of NH₃ and two alkanes, which it binds too weakly or not at all. In rev-vdW-DF2, 7 differences between them of over 0.2 eV (0.61 on average) were 25% off, and 100% had the right sign. So rev-vdW-DF2 missed our pass mark (0.2 eV and 25%, with differences under 50% off and 85% right in sign). Trends between faces are barely tested. No measured case had a halogen, a precursor or a large ligand, or was on Mo or a compound."], "this_network": {"fragments": 37, "steps": {"with a saddle": 42, "with no saddle on their lowest proposed path": 3, "with an estimated top": 4, "dropped, since a fragment of theirs falls apart by itself": 2}, "layers": 6}, "how_steps_are_given": "Each functional's list is the reaction energy and the barrier (electronic, in eV), and log10 of the rate constant per second at 200, 300 and 400 °C. All are for the bare face, and count from reactants that lie apart, so crowding changes them. A rate is the constant times each reactant's coverage, and a landing's is for one site at its dose's pressure. The bonds and the prefactor are rev-vdW-DF2's, and the prefactor goes with the electronic barrier at 300 °C. The lists of fastest steps rank only scissions, chosen transfers and desorption, and not additions or most other reverse steps, which may be faster.", "cycle": {"simulation": "rev-vdW-DF2's at 400 °C", "outcome": "etching; a dose converts or removes nearly all of the main solid within reach, so the amounts may depend on that assumed depth", "route": "A closed route for one unit of film, which doesn't run at any useful rate. It's pieced together from the commonest steps in any of that simulation's cycles, with a preference for taking up a co-reactant and for ordinary by-products.", "net": {"reaction": "TiBr4(g) + 5/2 [AlCl3]2(g) + 7/2 H2(g) → TiAl(s) + 4 AlBrCl2(g) + 7 HCl(g)", "electronic energy, and free energy at 200, 300 and 400 °C with each gas at 1 bar, in eV": {"rev-vdW-DF2": [10.24, 6.98, 6.33, 5.7], "r²SCAN+rVV10": [10.97, 7.71, 7.06, 6.43], "optB88-vdW": [10.89, 7.63, 6.98, 6.35], "RPBE": [9.11, 5.86, 5.21, 4.57]}, "agreement": "The functionals agree on the sign at 300 °C, where they differ by up to 1.85 eV, or 29% of its mean size.", "by_other_methods": {"about": "Enthalpy at 298 K, partly from measurement. The gases and the solid's free atoms are in each method, in Gaussians, with rev-vdW-DF2's vibrations. The atoms condense by their elements' measured enthalpies of sublimation (CRC Handbook, 2000), and a compound forms from its elements in rev-vdW-DF2. It has no spin–orbit coupling, whose lowering of a heavy atom would put deposition further downhill. No rate or simulation uses it. Against the tabulated enthalpies of 12 reductions of gaseous halides and oxides by H₂, the mean absolute error was 0.46 eV (20% of the mean size) in ωB97M-V, 0.55 (23%) in ωB97M(2) and 0.35 (15%) in CCSD(T). So ωB97M-V missed our pass mark (0.5 eV and 15%). On the 26 reactions by which the slabs' methods were checked, the mean absolute error was 0.72 eV (21% of the mean size) in ωB97M-V, 0.85 (25%) in ωB97M(2) and 0.32 (9.4%) in CCSD(T). On the 3 that burn ligands, the mean absolute error was 1.68 eV (2.7% of the mean size) in ωB97M-V, 1.68 (2.7%) in ωB97M(2) and 0.32 (2.1%) in CCSD(T) (on the 1 that gave a value). No scored case had Rh or Ir.", "enthalpy_at_25_°C_eV": {"CCSD(T)": 9.96, "ωB97M-V": 9.33, "ωB97M(2)": 9.89}}}, "doses": [{"dose": "TiBr4", "sum": "TiBr4(g) → TiBr4*", "steps": [{"step": "TiBr4(g) → TiBr4*", "rev-vdW-DF2": [-2.39, 0.0, 3.6, 3.6, 3.5], "r²SCAN+rVV10": [-2.56, 0.0, 3.6, 3.6, 3.5], "optB88-vdW": [-2.42, 0.0, 3.6, 3.6, 3.5], "RPBE": [-1.18, 0.0, 3.6, 3.6, 3.5]}]}, {"dose": "AlCl3", "sum": "5/2 [AlCl3]2(g) + TiBr4* → TiAl(s) + 4 AlBrCl2(g) + 7 Cl*", "steps": [{"step": "[AlCl3]2(g) → 2 AlCl3*", "times": "5/2", "rev-vdW-DF2": [-2.74, 0.0, 4.6, 3.9, 2.5], "r²SCAN+rVV10": [-2.81, 0.0, 4.7, 4.5, 3.7], "optB88-vdW": [-2.7, 0.0, 4.7, 4.1, 2.8], "RPBE": [-1.53, 0.0, 2.6, 1.1, 0.0]}, {"step": "AlCl3* → AlCl2* + Cl*", "times": "5", "rev-vdW-DF2": [0.16, 0.22, 10.5, 10.9, 11.2], "r²SCAN+rVV10": [0.22, 0.28, 9.9, 10.4, 10.8], "optB88-vdW": [0.18, 0.23, 10.3, 10.8, 11.1], "RPBE": [0.14, 0.25, 10.2, 10.6, 11.0], "bonds_at_the_saddle": "Al–Cl 3.12 Å", "log10_prefactor": 12.8}, {"step": "TiBr4* + AlCl2* → AlBrCl2* + TiBr3*", "rev-vdW-DF2": [0.17, 0.34, 8.6, 9.2, 9.7], "r²SCAN+rVV10": [0.2, 0.36, 8.4, 9.1, 9.5], "optB88-vdW": [0.15, 0.35, 8.6, 9.2, 9.7], "RPBE": [0.05, 0.51, 6.8, 7.7, 8.4], "bonds_at_the_saddle": "Ti–Br 3.09 Å, Br–Al 2.61 Å", "log10_prefactor": 12.2}, {"step": "TiBr3* → TiBr2* + Br*", "rev-vdW-DF2": [0.26, 0.35, 8.8, 9.4, 9.9], "r²SCAN+rVV10": [0.3, 0.4, 8.2, 9.0, 9.5], "optB88-vdW": [0.25, 0.32, 9.1, 9.7, 10.1], "RPBE": [0.16, 0.23, 10.1, 10.5, 10.8], "bonds_at_the_saddle": "Ti–Br 4.32 Å", "log10_prefactor": 12.5}, {"step": "AlCl2* → AlCl* + Cl*", "rev-vdW-DF2": [0.24, 0.32, 9.2, 9.8, 10.2], "r²SCAN+rVV10": [0.27, 0.36, 8.8, 9.5, 10.0], "optB88-vdW": [0.24, 0.3, 9.4, 10.0, 10.4], "RPBE": [0.21, 0.3, 9.4, 10.0, 10.4], "bonds_at_the_saddle": "Al–Cl 3.42 Å", "log10_prefactor": 12.6}, {"step": "TiBr2* → TiBr* + Br*", "rev-vdW-DF2": [0.72, 0.82, 3.6, 5.2, 6.3], "r²SCAN+rVV10": [0.85, 0.96, 2.2, 3.9, 5.2], "optB88-vdW": [0.72, 0.8, 3.9, 5.3, 6.4], "RPBE": [0.69, 0.77, 4.2, 5.6, 6.7], "bonds_at_the_saddle": "Ti–Br 4.21 Å", "log10_prefactor": 12.4}, {"step": "AlCl* → Al* + Cl*", "rev-vdW-DF2": [0.84, 0.93, 2.5, 4.2, 5.4], "r²SCAN+rVV10": [1.01, 1.11, 0.6, 2.6, 4.1], "optB88-vdW": [0.84, 0.92, 2.6, 4.3, 5.5], "RPBE": [0.95, 1.04, 1.4, 3.3, 4.6], "bonds_at_the_saddle": "Al–Cl 3.69 Å", "log10_prefactor": 12.4}, {"step": "TiBr* → Ti* + Br*", "rev-vdW-DF2": [0.86, 0.9, 2.6, 4.3, 5.5], "r²SCAN+rVV10": [0.97, 1.01, 1.5, 3.3, 4.7], "optB88-vdW": [0.87, 0.88, 2.8, 4.5, 5.6], "RPBE": [0.9, 0.9, 3.0, 4.6, 5.7], "bonds_at_the_saddle": "Ti–Br 4.16 Å", "log10_prefactor": 12.2}, {"step": "AlCl2* + Br* → AlBrCl2*", "times": "3", "rev-vdW-DF2": [-0.1, 0.04, 11.6, 11.6, 11.7], "r²SCAN+rVV10": [-0.14, 0.03, 11.6, 11.7, 11.7], "optB88-vdW": [-0.12, 0.04, 11.6, 11.7, 11.7], "RPBE": [-0.05, 0.11, 10.8, 11.0, 11.2], "bonds_at_the_saddle": "Al–Br 3.06 Å", "log10_prefactor": 12.0}, {"step": "AlBrCl2* → AlBrCl2(g)", "times": "4", "rev-vdW-DF2": [2.05, 2.05, -3.9, -0.3, 2.2], "r²SCAN+rVV10": [2.17, 2.17, -5.2, -1.3, 1.3], "optB88-vdW": [2.04, 2.04, -3.9, -0.3, 2.2], "RPBE": [1.23, 1.23, 4.8, 6.9, 8.3], "log10_prefactor": 17.7}, {"step": "Ti* → Ti(s)", "reaction_energy_eV": {"rev-vdW-DF2": -0.58, "r²SCAN+rVV10": -0.61, "optB88-vdW": -0.57, "RPBE": -0.46}}, {"step": "Ti(s) + Al* → TiAl(s)", "reaction_energy_eV": {"rev-vdW-DF2": -1.06, "r²SCAN+rVV10": -1.22, "optB88-vdW": -1.03, "RPBE": -1.1}}]}, {"dose": "H2", "sum": "7/2 H2(g) + 7 Cl* → 7 HCl(g)", "steps": [{"step": "H2(g) → H2*", "times": "7/2", "rev-vdW-DF2": [-0.05, 0.0, 5.8, 5.7, 5.7], "r²SCAN+rVV10": [-0.04, 0.0, 5.8, 5.7, 5.7], "optB88-vdW": [-0.06, 0.0, 5.8, 5.7, 5.7], "RPBE": [0.0, 0.0, 5.8, 5.7, 5.7]}, {"step": "H2* → 2 H*", "times": "7/2", "rev-vdW-DF2": [-1.09, 0.55, 4.8, 5.8, 6.5], "r²SCAN+rVV10": [-1.23, 0.55, 4.8, 5.8, 6.5], "optB88-vdW": [-1.04, 0.57, 4.6, 5.6, 6.3], "RPBE": [-0.81, 0.66, 3.6, 4.8, 5.6], "bonds_at_the_saddle": "H–H 0.78 Å", "log10_prefactor": 10.6}, {"step": "Cl* + H* → HCl*", "times": "7", "rev-vdW-DF2": [1.65, 1.72, -4.4, -1.3, 0.9], "r²SCAN+rVV10": [1.74, 1.82, -5.5, -2.2, 0.2], "optB88-vdW": [1.68, 1.77, -5.0, -1.7, 0.5], "RPBE": [1.41, 1.58, -3.0, -0.1, 1.9], "bonds_at_the_saddle": "Cl–H 1.45 Å", "log10_prefactor": 13.8}, {"step": "HCl* → HCl(g)", "times": "7", "rev-vdW-DF2": [0.25, 0.25, 11.6, 11.9, 12.1], "r²SCAN+rVV10": [0.24, 0.24, 11.6, 12.0, 12.2], "optB88-vdW": [0.27, 0.27, 11.3, 11.7, 11.9], "RPBE": [0.03, 0.03, 13.0, 13.1, 13.1], "log10_prefactor": 14.1}]}]}, "competing_reactions": {"fastest_steps_of_each_reactant_and_ligand": {"TiBr4*": [{"step": "TiBr4* + Al* → TiBr3* + AlBr*", "rev-vdW-DF2": [-0.52, 0.08, 11.6, 11.8, 11.9], "r²SCAN+rVV10": [-0.61, 0.11, 11.4, 11.6, 11.7], "optB88-vdW": [-0.52, 0.1, 11.4, 11.6, 11.8], "RPBE": [-0.79, 0.14, 11.0, 11.2, 11.4], "bonds_at_the_saddle": "Ti–Br 2.78 Å, Br–Al 2.83 Å", "log10_prefactor": 12.5}, {"step": "TiBr4* → TiBr3* + Br*", "rev-vdW-DF2": [0.27, 0.38, 9.0, 9.7, 10.2], "r²SCAN+rVV10": [0.34, 0.44, 8.4, 9.2, 9.8], "optB88-vdW": [0.27, 0.37, 9.1, 9.8, 10.3], "RPBE": [0.1, 0.29, 9.9, 10.5, 10.9], "bonds_at_the_saddle": "Ti–Br 4.35 Å", "log10_prefactor": 13.0}, {"step": "TiBr4* + AlCl2* → AlBrCl2* + TiBr3*", "values": "as above"}, {"step": "TiBr4* → TiBr4(g)", "rev-vdW-DF2": [2.39, 2.39, -7.3, -3.0, -0.1], "r²SCAN+rVV10": [2.56, 2.56, -9.1, -4.5, -1.3], "optB88-vdW": [2.42, 2.42, -7.6, -3.3, -0.3], "RPBE": [1.18, 1.18, 5.6, 7.6, 9.0], "log10_prefactor": 18.0}], "AlCl3*": [{"step": "AlCl3* → AlCl2* + Cl*", "values": "as above"}, {"step": "TiBr4* + AlCl3* → AlBrCl3* + TiBr3*", "note": "In DFT further bonds parted beyond its top.", "rev-vdW-DF2": [0.61, 0.86, 3.1, 4.7, 5.8], "r²SCAN+rVV10": [0.68, 0.93, 2.3, 4.0, 5.2], "optB88-vdW": [0.62, 0.89, 2.8, 4.4, 5.6], "RPBE": [0.55, 1.11, 0.4, 2.4, 3.9], "bonds_at_the_saddle": "Ti–Br 3.98 Å, Br–Al 3.11 Å", "log10_prefactor": 12.2}, {"step": "AlCl3* → AlCl3(g)", "rev-vdW-DF2": [2.0, 2.0, -4.1, -0.6, 1.9], "r²SCAN+rVV10": [2.12, 2.12, -5.4, -1.6, 1.0], "optB88-vdW": [2.0, 2.0, -4.1, -0.5, 1.9], "RPBE": [1.22, 1.22, 4.2, 6.3, 7.7], "log10_prefactor": 17.0}], "H2*": [{"step": "H2* → H2(g)", "rev-vdW-DF2": [0.05, 0.05, 11.7, 11.6, 11.5], "r²SCAN+rVV10": [0.04, 0.04, 11.8, 11.7, 11.6], "optB88-vdW": [0.06, 0.06, 11.6, 11.5, 11.5], "RPBE": [0.0, 0.0, 12.2, 12.0, 11.9], "log10_prefactor": 12.0}, {"step": "H2* → 2 H*", "values": "as above"}, {"step": "H2* + Br* → HBr* + H*", "note": "Its top isn't a converged saddle, but is held where a learned potential's was.", "rev-vdW-DF2": [0.63, 1.51, -5.1, -2.3, -0.4], "r²SCAN+rVV10": [0.6, 1.56, -5.6, -2.8, -0.8], "optB88-vdW": [0.7, 1.52, -5.2, -2.4, -0.5], "RPBE": [0.72, 1.45, -4.5, -1.8, 0.0], "log10_prefactor": 10.9}]}, "the_precursor_alone": {"about": "One dose and purge of the precursor on the clean face at 400 °C, in rev-vdW-DF2's simulation.", "gases_given_off_less_taken_up_per_nm2": {"TiBr3(g)": 54, "TiBr4(g)": -46, "AlBr3(g)": 7.4, "AlBr(g)": 0.12}, "left_on_each_nm2": {"Br*": 1.5}, "one_of_its_routes": "1/6 TiAl(s) + TiBr4(g) → 1/6 AlBr3(g) + 7/6 TiBr3(g)", "steps": [{"step": "TiBr4(g) → TiBr4*", "values": "as above"}, {"step": "TiBr4* → TiBr3* + Br*", "values": "as above"}, {"step": "TiBr3* → TiBr3(g)", "times": "7/6", "rev-vdW-DF2": [2.85, 2.85, -11.7, -6.6, -3.1], "r²SCAN+rVV10": [2.78, 2.78, -11.1, -6.1, -2.6], "optB88-vdW": [2.82, 2.82, -11.5, -6.4, -2.9], "RPBE": [1.8, 1.8, -0.6, 2.5, 4.7], "log10_prefactor": 18.4}, {"step": "TiAl(s) → Ti(s) + Al*", "times": "1/6", "reaction_energy_eV": {"rev-vdW-DF2": 1.06, "r²SCAN+rVV10": 1.22, "optB88-vdW": 1.03, "RPBE": 1.1}}, {"step": "Ti(s) → Ti*", "times": "1/6", "reaction_energy_eV": {"rev-vdW-DF2": 0.58, "r²SCAN+rVV10": 0.61, "optB88-vdW": 0.57, "RPBE": 0.46}}, {"step": "Al* + Br* → AlBr*", "times": "1/6", "rev-vdW-DF2": [-0.79, 0.08, 11.3, 11.4, 11.5], "r²SCAN+rVV10": [-0.95, 0.09, 11.1, 11.3, 11.4], "optB88-vdW": [-0.79, 0.07, 11.3, 11.5, 11.6], "RPBE": [-0.89, 0.09, 11.2, 11.3, 11.5], "bonds_at_the_saddle": "Al–Br 3.62 Å", "log10_prefactor": 12.1}, {"step": "AlBr* + Br* → AlBr2*", "times": "1/6", "rev-vdW-DF2": [-0.22, 0.08, 11.4, 11.6, 11.7], "r²SCAN+rVV10": [-0.24, 0.09, 11.3, 11.5, 11.6], "optB88-vdW": [-0.21, 0.07, 11.5, 11.6, 11.7], "RPBE": [-0.18, 0.11, 11.1, 11.3, 11.4], "bonds_at_the_saddle": "Al–Br 3.27 Å", "log10_prefactor": 12.2}, {"step": "AlBr2* + Br* → AlBr3*", "times": "1/6", "rev-vdW-DF2": [-0.03, 0.05, 11.7, 11.8, 11.8], "r²SCAN+rVV10": [-0.06, 0.05, 11.7, 11.8, 11.8], "optB88-vdW": [-0.03, 0.04, 11.7, 11.8, 11.9], "RPBE": [0.03, 0.12, 10.9, 11.1, 11.3], "bonds_at_the_saddle": "Al–Br 3.06 Å", "log10_prefactor": 12.2}, {"step": "AlBr3* → AlBr3(g)", "times": "1/6", "rev-vdW-DF2": [2.12, 2.12, -5.0, -1.3, 1.3], "r²SCAN+rVV10": [2.23, 2.23, -6.2, -2.3, 0.5], "optB88-vdW": [2.1, 2.1, -4.8, -1.1, 1.4], "RPBE": [1.25, 1.25, 4.2, 6.3, 7.8], "log10_prefactor": 17.3}, {"step": "Ti* + Br* → TiBr*", "times": "1/6", "rev-vdW-DF2": [-0.86, 0.04, 11.9, 11.9, 12.0], "r²SCAN+rVV10": [-0.97, 0.04, 11.8, 11.9, 12.0], "optB88-vdW": [-0.87, 0.01, 12.1, 12.1, 12.2], "RPBE": [-0.9, 0.0, 12.6, 12.5, 12.5], "bonds_at_the_saddle": "Ti–Br 4.16 Å", "log10_prefactor": 12.3}, {"step": "TiBr* + Br* → TiBr2*", "times": "1/6", "rev-vdW-DF2": [-0.72, 0.1, 11.1, 11.3, 11.4], "r²SCAN+rVV10": [-0.85, 0.11, 11.0, 11.2, 11.3], "optB88-vdW": [-0.72, 0.08, 11.3, 11.4, 11.6], "RPBE": [-0.69, 0.08, 11.3, 11.4, 11.6], "bonds_at_the_saddle": "Ti–Br 4.21 Å", "log10_prefactor": 12.2}, {"step": "TiBr2* + Br* → TiBr3*", "times": "1/6", "rev-vdW-DF2": [-0.26, 0.09, 11.2, 11.3, 11.5], "r²SCAN+rVV10": [-0.3, 0.1, 11.1, 11.3, 11.4], "optB88-vdW": [-0.25, 0.06, 11.5, 11.6, 11.7], "RPBE": [-0.16, 0.06, 11.5, 11.6, 11.7], "bonds_at_the_saddle": "Ti–Br 4.32 Å", "log10_prefactor": 12.2}]}, "by_thermodynamics": {"about": "Each reactant's most favourable overall reaction by itself or with the film, whatever its rate, among the calculated solids and this network's gases, by rev-vdW-DF2's free energy at 300 °C.", "TiBr4": "none", "AlCl3": {"reaction": "4 TiAl(s) + AlCl3(g) → 5/2 TiAl2(s) + 3/2 TiCl2(s)", "electronic energy, and free energy at 200, 300 and 400 °C with each gas at 1 bar, in eV": {"rev-vdW-DF2": [-2.17, -0.99, -0.77, -0.54], "r²SCAN+rVV10": [-2.38, -1.2, -0.97, -0.75], "optB88-vdW": [-2.23, -1.05, -0.82, -0.59], "RPBE": [-0.63, 0.55, 0.78, 1.0]}, "agreement": "The functionals disagree on the sign at 300 °C, where they differ by up to 1.75 eV, or 210% of its mean size."}, "H2": {"reaction": "2 TiAl(s) + H2(g) → TiAl2(s) + TiH2(s)", "electronic energy, and free energy at 200, 300 and 400 °C with each gas at 1 bar, in eV": {"rev-vdW-DF2": [-1.23, -0.45, -0.31, -0.16], "r²SCAN+rVV10": [-1.34, -0.57, -0.42, -0.27], "optB88-vdW": [-1.23, -0.45, -0.31, -0.16], "RPBE": [-0.86, -0.08, 0.07, 0.22]}, "agreement": "The functionals disagree on the sign at 300 °C, where they differ by up to 0.49 eV, or 177% of its mean size."}}, "decomposition_in_the_gas": {"method": "Single points in Gaussian bases in our DFT code, on PBE0-D3(BJ) structures, for the single steps that a search with the learned potential OrbMol-v2 found likeliest. Saddles have transition-state theory's rates, and bonds that break without one a ceiling, from rejoining at every collision. The rates are for 10 Pa of the vapour in 100 Pa of N2, and are forward ones alone, so less is lost where the products rejoin. Surfaces, chains and routes of several steps aren't counted, and can be far faster. Against 5 measured rates of silanes' and aluminium alkyls' eliminations at high pressure, the rates were off by a mean factor of 18.1 in ωB97M-V, 19.8 in PBE0-D3(BJ) and 86.0 in r²SCAN-D4. As free-energy barriers, in ωB97M-V, 8 differences between them of over 0.2 eV (0.68 on average) were 29% off, and 100% had the right sign. So ωB97M-V missed our pass mark (tenfold, with differences under 50% off and 85% right in sign). No transition metal's rate was checked, nor the slowing at low pressure. These rates aren't in the simulation.", "TiBr4": {"fastest_at_400_°C": "TiBr4 → TiBr3 + Br", "doubts": ["Some of these results are doubtful; see the notes after them."], "log10 of a ceiling on the calculated channels' forward rate per second at 200, 300 and 400 °C": {"ωB97M-V": [-13.8, -9.1, -5.9], "PBE0-D3(BJ)": [-16.9, -11.6, -7.9], "r²SCAN-D4": [-20.5, -14.4, -10.3], "ωB97M(2)": [-18.9, -13.2, -9.3], "CCSD(T)": [-18.2, -12.6, -8.8]}, "notes_on_the_results": {"doubts": ["ωB97M-V's energy of TiBr4 → TiBr3 + Br is 44 kJ/mol below CCSD(T)'s 334 (both electronic), so the main value is unsure."]}}, "AlCl3": {"fastest_at_400_°C": "AlCl3 → AlCl2 + Cl", "log10 of a ceiling on the calculated channels' forward rate per second at 200, 300 and 400 °C": {"ωB97M-V": [-40.4, -30.4, -24.0], "PBE0-D3(BJ)": [-38.6, -28.8, -22.6], "r²SCAN-D4": [-38.8, -29.1, -22.9], "ωB97M(2)": [-39.3, -29.6, -23.4], "CCSD(T)": [-39.3, -29.6, -23.4]}, "notes_on_the_results": {"doubts": ["The splitting of Al2Cl6 isn't counted as decomposition. In ωB97M-V, 0.134% of the formula units in 10 Pa are single AlCl3 at 100 °C, and 99.8% at 400 °C. The total lacks their reactions with each other, and the oligomers' own channels."]}}, "H2": {"fastest_at_400_°C": "H2 → 2 H", "log10 of a ceiling on the calculated channels' forward rate per second at 200, 300 and 400 °C": {"ωB97M-V": [-39.8, -31.6, -25.8], "PBE0-D3(BJ)": [-38.0, -30.1, -24.5], "r²SCAN-D4": [-39.4, -31.3, -25.6], "ωB97M(2)": [-39.8, -31.6, -25.8], "CCSD(T)": [-40.2, -31.9, -26.1]}}}}, "simulated_growth": {"about": "Simulated every 25 °C. Growth is the metal's atoms a nm² in the last cycle, and counts from 0.15. It's unlimited, as in chemical vapour deposition, if it's over 30 or if a dose of the precursor by itself still deposits over a quarter as much after 200 to 1,900 s of it, on the shared steps, which lack any traps or routes that this cycle's add. That deposit may then still be changing, by tenfold or more. What one reactant deposits otherwise is named at about that share, and etching is a net loss of the metal. Such rates assume an endless supply of gas. Self-limited growth needn't be saturated, since the cycle may clear the residues that stop a reactant by itself. A window is where growth is self-limited, the metal's share of the deposit is within 9 at.% of the film's, the precursor doesn't go on depositing with its residues, and no foreign solid is named. One is named only if it's favoured at the end of every dose (in unlimited growth, of the precursor's), among the elements and the incomplete set of compounds, nearly all binary, that were calculated. The face also has to hold over one atom a nm² of each of its foreign elements, even if only in whole ligands, so a solid may be favoured within a window too. Of several, the one that gains most for each of its atoms is named, though another may be more stable. All four functionals put every checked deposition from a halide, a carbonyl or RuO4 too far uphill, by about half of its enthalpy's mean size, so a lack of growth, or etching, may be false even where they agree.", "doubt": "TiBr3 leaves as fast as its vapour pressure in the model allows at 200 to 250 °C in r²SCAN+rVV10; 200 to 250 °C in optB88-vdW. That rate is an upper bound, and the pressure can be several powers of ten off, so any etching, onset or end of growth there is unsure. In rev-vdW-DF2 at 300 to 400 °C a dose converts or removes nearly all of the main solid in the one layer within reach, so with a deeper reach it might go on. Near or below the simulated amounts of Cl*, DFT's layers rebuild the face or react, so their saturation is unsure, and a real face may go on reacting.", "rev-vdW-DF2": {"outcomes": {"50 to 125 °C": "no growth of TiAl, with solid TiCl2 favoured", "150 to 175 °C": "no growth of TiAl", "200 to 275 °C": "etching", "300 to 650 °C": "etching; a dose converts or removes nearly all of the main solid within reach, so the amounts may depend on that assumed depth"}, "°C": [100, 150, 200, 250, 300, 350, 400], "Ti in a cycle": [0, -0.022, -0.18, -0.65, -2.4, -7.5, -7.5], "Al in a cycle": [0, -0.022, -0.18, -0.65, -2.4, -7.5, -7.5], "Ti from the precursor alone": [0, -0.1, -0.099, "etches all within reach", "etches all within reach", "etches all within reach", "etches all within reach"], "at_175_°C_where_the_cycles_give_no_growth": {"left_on_each_nm2": {"H*": 4.7, "AlCl2*": 2.1, "TiBr2*": 1.8, "TiCl4*": 0.73}}}, "r²SCAN+rVV10": {"outcomes": {"50 to 175 °C": "no growth of TiAl, with solid Ti7Cl16 favoured", "200 °C": "no growth of TiAl", "225 to 250 °C": "etching", "275 to 650 °C": "etching; a dose converts or removes nearly all of the main solid within reach, so the amounts may depend on that assumed depth"}, "°C": [100, 150, 200, 250, 300, 350, 400], "Ti in a cycle": [0, -0.0078, -0.044, -1.2, -6.9, -7.5, -7.5], "Al in a cycle": [0, 0.0079, -0.044, -1.2, -6.9, -7.5, -7.5], "Ti from the precursor alone": [0, 0, -0.057, "etches all within reach", "etches all within reach", "etches all within reach", "etches all within reach"], "at_200_°C_where_the_cycles_give_no_growth": {"left_on_each_nm2": {"H*": 5.2, "TiBr2*": 2.9, "AlCl2*": 2.7, "Cl*": 0.61}}}, "optB88-vdW": {"outcomes": {"50 to 75 °C": "no growth of TiAl, with solid TiCl2 favoured", "100 °C": "no growth of TiAl, with solid Ti7Cl16 favoured", "125 °C": "no growth of TiAl, with solid TiCl2 favoured", "150 to 175 °C": "no growth of TiAl", "200 to 250 °C": "etching", "275 to 650 °C": "etching; a dose converts or removes nearly all of the main solid within reach, so the amounts may depend on that assumed depth"}, "°C": [100, 150, 200, 250, 300, 350, 400], "Ti in a cycle": [0, -0.04, -0.33, -0.95, -7.5, -7.5, -7.5], "Al in a cycle": [0, -0.04, -0.33, -0.95, -7.5, -7.5, -7.5], "Ti from the precursor alone": [0, -0.1, -0.011, "etches all within reach", "etches all within reach", "etches all within reach", "etches all within reach"], "still_changing_in_the_last_cycle": "125 °C", "at_175_°C_where_the_cycles_give_no_growth": {"left_on_each_nm2": {"H*": 4.4, "AlCl2*": 1.6, "TiBr2*": 1.6, "TiCl4*": 0.88}}}, "RPBE": {"outcomes": {"50 to 125 °C": "no growth of TiAl", "150 to 175 °C": "etching", "200 to 650 °C": "etching; a dose converts or removes nearly all of the main solid within reach, so the amounts may depend on that assumed depth"}, "°C": [100, 150, 200, 250, 300, 350, 400], "Ti in a cycle": [-0.02, -0.39, -4.2, -7.5, -7.5, -7.5, -7.5], "Al in a cycle": [-0.02, -0.39, -4.2, -7.5, -7.5, -7.5, -7.5], "Ti from the precursor alone": [-0.049, "etches all within reach", "etches all within reach", "etches all within reach", "etches all within reach", "etches all within reach", "etches all within reach"], "at_125_°C_where_the_cycles_give_no_growth": {"left_on_each_nm2": {"AlCl*": 0.86}}}, "rev-vdW-DF2, if every adsorbate crowds every other": {"50 to 225 °C": "no growth of TiAl", "250 to 275 °C": "etching", "300 to 650 °C": "etching; a dose converts or removes nearly all of the main solid within reach, so the amounts may depend on that assumed depth"}, "rev-vdW-DF2, if a metal atom can join or leave the film with one halogen, as at a kink": {"50 to 75 °C": "no growth of TiAl", "100 to 175 °C": "no growth of TiAl; a dose converts or removes nearly all of the main solid within reach, so the amounts may depend on that assumed depth", "200 to 650 °C": "etching; a dose converts or removes nearly all of the main solid within reach, so the amounts may depend on that assumed depth"}}, "one_simulated_cycle": {"about": "Cycle 3 of rev-vdW-DF2's simulation at 400 °C, on each nm². Only the largest amounts are given.", "doses": [{"dose": "TiBr4", "gases_given_off_less_taken_up": {"TiBr3(g)": 52, "TiBr4(g)": -45, "AlBr3(g)": 6.6, "AlBr2Cl(g)": 0.78, "AlBr(g)": 0.12, "TiCl4(g)": 0.058, "AlBrCl2(g)": 0.033}, "left_after_its_purge": {"Br*": 1.1, "Cl*": 1.0}, "change_in_solids": {"TiAl(s)": -7.5}}, {"dose": "AlCl3", "gases_given_off_less_taken_up": {"AlCl3(g)": -4.4, "AlCl(g)": 3.4, "AlBrCl2(g)": 1.1, "[AlCl3]2(g)": -0.039, "TiCl4(g)": 0.012, "AlBr2Cl(g)": 0.01}, "left_after_its_purge": {"Cl*": 8.8}, "change_in_solids": {}}, {"dose": "H2", "gases_given_off_less_taken_up": {"HCl(g)": 6.7, "H2(g)": -3.4}, "left_after_its_purge": {"Cl*": 2.1}, "change_in_solids": {}}]}, "simulated_window_up_to_400_°C": {"rev-vdW-DF2": "none", "r²SCAN+rVV10": "none", "optB88-vdW": "none", "RPBE": "none", "agreement": "No functional has one.", "rev-vdW-DF2, if every adsorbate crowds every other": "none", "rev-vdW-DF2, if a metal atom can join or leave the film with one halogen, as at a kink": "none"}}